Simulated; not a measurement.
{"fragment": "SiF4", "formula": "SiF4", "face": "tetragonal MoSi₂(110)", "about": "Part of a network of reactions for the thermal atomic layer deposition of MoSi2 on itself. The slab was cut from the crystal at rev-vdW-DF2's lattice (a = 3.215, c = 7.867 Å), and is 6.8 Å thick, with its lowest 50% of atoms held and Mo and Si outermost. In rev-vdW-DF2 its surface energy is 8% above that of the lowest face that was tried, (112), at chemical potentials midway between those of the film's equilibria with its two neighbouring solids. In rev-vdW-DF2's tests of this slab with Cl, CO and an adatom, a finer k-mesh than the energies' moved an energy of adsorption by up to 0.005 eV (0.2%), a wider cell (where the site was the same) by 0.007 eV (0.3%), and more held layers by 0.04 eV (2.1%), where the percentages are of those energies' mean size. The film is taken to be this form of the crystal, though it may grow in another, or be amorphous.", "method": "Plane-wave PAW DFT. rev-vdW-DF2 made the structures and vibrations, from starts that learned potentials proposed, and r²SCAN+rVV10, optB88-vdW and RPBE are single points on those structures. optB88-vdW is close kin to rev-vdW-DF2, so their agreement shows little, and RPBE has no dispersion, so it binds large fragments too weakly. A star marks what is adsorbed. Each fragment is alone in its cell on a clean face, where a film that grows is crowded and rough. Energies are electronic, with no zero-point energy unless they say so. The slab is Mo28Si56, with its lowest 42 atoms held, in a cell of 1.25 nm² by 25 Å, with a dipole correction. Its k-mesh is 2×2 shifted for structures and 3×3 for energies, which are extrapolated from a Gaussian smearing of 0.2 eV. Each energy had a search for lower electronic states. rev-vdW-DF2's also tested for a magnet, and the other methods have spin only where it found one. Free molecules and solids were relaxed in rev-vdW-DF2 too, in cells and meshes of their own, and each method has one cutoff for them and the slab. Atoms count as bonded within 1.22 times the sum of their covalent radii plus 0.1 Å, and hollows of different stacking aren't told apart. Wavenumbers are with the slab held still, so by the reduced mass the stretch of a bond to one of its atoms is too low, by up to about half where that atom is much the lighter.", "search": "The learned potential PET-MAD relaxed 112 starts, which were made by bringing the free molecule down onto the face, so a form that lies behind a barrier isn't among them. It then tried 96 changes to the lowest. Another learned potential relaxed 144 more starts. DFT relaxed 5 of the proposed structures.", "known_errors": ["Against 9 binding energies of H, O and small molecules on Ru, Rh and Ir, derived from measurements, the mean absolute error was 0.33 eV (29% of the mean size) in rev-vdW-DF2, 0.49 (43%) in r²SCAN+rVV10, 0.33 (29%) in optB88-vdW and 0.29 (25%) in RPBE. In rev-vdW-DF2, all of them were too strong. RPBE's error is mostly that of NH₃ and two alkanes, which it binds too weakly or not at all. In rev-vdW-DF2, 7 differences between them of over 0.2 eV (0.61 on average) were 25% off, and 100% had the right sign. So rev-vdW-DF2 missed our pass mark (0.2 eV and 25%, with differences under 50% off and 85% right in sign). Trends between faces are barely tested. No measured case had a halogen, a precursor or a large ligand, or was on Mo or a compound.", "A random 75 early fragments were searched again, about three times as hard and from another seed. In rev-vdW-DF2 that found a state over 0.1 eV lower (3% of a mean formation energy) in 6 of them, by at most 0.8 eV. The larger ones among them had had about 50 to 65 starts on PET-MAD, where later ones have 112."], "adsorption_energy_eV": {"reaction": "SiF4(g) → SiF4*", "rev-vdW-DF2": -0.28, "r²SCAN+rVV10": -0.38, "optB88-vdW": -0.35, "RPBE": 0.14, "range": "0.52 eV, 181% of their mean size (0.10 eV without RPBE)", "signs": "differ, but only by RPBE's"}, "formation_energy_eV": {"reaction": "4 HF(g) + SiH4(g) → SiF4* + 4 H2(g)", "rev-vdW-DF2": -5.43, "r²SCAN+rVV10": -5.91, "optB88-vdW": -5.71, "RPBE": -4.49, "range": "1.42 eV, 26% of their mean size (0.48 eV without RPBE)", "signs": "agree"}, "desorption": {"about": "Whole, by detailed balance with an ideal gas, assuming that every collision sticks with no barrier, on 15 sites a nm². It may react sooner. The adsorbate's atoms vibrate harmonically on a rigid slab, with imaginary modes and those under 50 cm⁻¹ raised to that, which understates the entropy of what is loosely bound.", "°C": [200, 300, 400], "rev-vdW-DF2_zero_point_change_on_adsorbing_eV": 0.01, "free_energy_of_adsorption_at_10_Pa_eV": {"rev-vdW-DF2": [0.81, 1.02, 1.22], "r²SCAN+rVV10": [0.7, 0.92, 1.12], "optB88-vdW": [0.73, 0.94, 1.15]}, "log10_rate_constant_per_s": {"rev-vdW-DF2": [12.5, 12.8, 13.0], "r²SCAN+rVV10": [11.4, 11.9, 12.2], "optB88-vdW": [11.7, 12.1, 12.4], "range": [1.1, 0.9, 0.8]}, "unbound_at_this_structure_or_too_weakly_bound_for_a_rate_in": ["RPBE"]}, "in_rev-vdW-DF2": {"bonded": "no bond to the slab", "bonds_to_the_slab_Å": "none, and the nearest contact is 2.72 Å", "own_bonds_Å": {"F1–Si2": 1.57, "Si2–F3": 1.57, "Si2–F4": 1.57, "Si2–F5": 1.59}, "bader_charge_e": -0.07, "bader_charges_e": {"F1": -0.85, "Si2": 3.31, "F3": -0.83, "F4": -0.85, "F5": -0.87}, "work_function_eV": {"clean": 4.45, "with_it": 4.32}, "largest_move_of_a_slab_atom_Å": 0.02, "wavenumbers_cm-1": "12 23 30 44 53 66 246 249 345 357 366 743 936 983 986", "structure_Å": "F1 0.00 0.00 3.46; Si2 1.44 0.60 3.66; F3 1.55 1.20 5.11; F4 2.54 -0.50 3.47; F5 1.67 1.79 2.63"}, "run_times": ["a search for a fragment's poses with the learned potential PET-MAD (89 atoms): 920 s on 16 vCPUs (Intel Xeon).", "relaxations with a learned potential, and not DFT (89 atoms): 18 s on one shared H100.", "rev-vdW-DF2 relaxation of a slab, 6 runs (84 to 89 atoms): 23 to 261 s each on 16 vCPUs (AMD EPYC, Intel Xeon).", "rev-vdW-DF2 single point on a slab, with a search for lower electronic states, 3 runs (84 to 89 atoms): 23 to 313 s each on 16 vCPUs (AMD EPYC).", "r²SCAN+rVV10 single point on a slab, with a search for lower electronic states, 2 runs (84 to 89 atoms): 89 to 132 s each on 16 vCPUs (AMD EPYC).", "optB88-vdW single point on a slab, with a search for lower electronic states, 2 runs (84 to 89 atoms): 34 to 39 s each on 16 vCPUs (AMD EPYC).", "RPBE single point on a slab, with a search for lower electronic states, 2 runs (84 to 89 atoms): 37 to 63 s each on 16 vCPUs (AMD EPYC, Intel Xeon).", "rev-vdW-DF2 force constants of an adsorbate by finite differences in the DFT code (89 atoms): 740 s on 16 vCPUs (Intel Xeon)."]}